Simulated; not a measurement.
{"formula": "Rb2LiBaBr5", "space_group": "Cmc2_1", "property": "effective masses", "method": {"name": "r²SCAN+rVV10 without spin–orbit coupling or phonons, as the bare bands' conductivity masses, averaged over each edge's carriers at 300 K", "program": "The DFT code and BoltzTraP2 26.3.1", "known_error": "We have no test on bands as narrow as its holes', whose masses depend strongly on the functional, and whose real carriers often hop as small polarons, while in our tests the electrons' masses of 12 semiconductors were 8% off HSE06's."}, "notes": ["A carrier's mass is the harmonic mean over directions.", "The distance to the next band is the least at one k-point, among the states within 0.1 eV of the edge.", "A density-of-states mass gives the effective density of states at 300 K, and can lie under the conductivity mass where a band isn't parabolic.", "Coordinates of k are in the reciprocal axes of the conventional cell.", "The remaining notes are on the crystal's structure and ground state.", "The gap of a halide in r²SCAN+rVV10 is typically 25 to 35% too narrow, by our tests."], "values": {"electron_mass_mₑ": 0.95, "electron_masses_by_direction_mₑ": {"along a": 0.52, "along c": 0.86, "along b": 21}, "electron_density_of_states_mass_mₑ": 1.5, "effective_density_of_conduction_states_at_300_K_per_cm3": 4.4e+19, "conduction_bottom_at": "zone-boundary point k = (0, 1, 0)", "distance_to_the_next_conduction_band_eV": 0.15, "hole_mass_mₑ": 10, "hole_masses_by_direction_mₑ": {"along c": 8.8, "along a": 8.9, "along b": 16}, "hole_density_of_states_mass_mₑ": 8.6, "effective_density_of_valence_states_at_300_K_per_cm3": 6.3e+20, "valence_top_at": "Γ", "distance_to_the_next_valence_band_eV": 0.0}, "structure": {"cell": {"a": 4.684, "b": 19.211, "c": 13.905}, "sites": [["Rb", "4a", 0, 0.1021, 0], ["Rb", "4a", 0, 0.1297, 0.3443], ["Li", "4a", 0, 0.4644, 0.2726], ["Ba", "4a", 0, 0.1882, 0.6505], ["Br", "4a", 0, 0.0238, 0.6945], ["Br", "4a", 0, 0.2859, 0.9978], ["Br", "4a", 0, 0.3271, 0.3095], ["Br", "4a", 0, 0.3504, 0.6713], ["Br", "4a", 0, 0.4833, 0.9328]], "relaxed_in": "r²SCAN+rVV10", "starting_structure": "a calculated one from the Alexandria database"}, "ground_state": {"method": "r²SCAN+rVV10", "program": "dft", "energy_above_hull_meV_per_atom": 40, "magnetic_order": "none"}, "notes_on_the_results": {"notes": ["The valence band comes within 0.02 eV of its top at the zone-boundary point k = (0, 1, 0) too."]}, "run_times": {"this_property": ["r²SCAN+rVV10 single point with band energies, 6 runs (18 atoms, 20 k-points): from 19 s (bands at 155 k-points) to 1.9 min (bands at 320 k-points) on 16 vCPUs, summing to 5.4 min.", "BoltzTraP2, band interpolation and Boltzmann transport (18 atoms, 14 bands, 529 irreducible k-points): 13 s on 4 vCPUs (AMD EPYC).", "Together these used 87 vCPU-minutes."]}}